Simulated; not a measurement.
{"formula": "CeHBr2", "space_group": "R3m", "property": "electric field gradients and quadrupole couplings", "method": {"name": "r²SCAN+rVV10", "program": "dft", "known_error": "In our tests on 74 crystals, none a known magnet or with a U, 83 quadrupole couplings lay typically 10% from the measured ones, but small ones can be far off, and in four salts with nearly degenerate d orbitals Fe's Mössbauer splittings were mostly 1.6 to 3 times too large."}, "notes": ["The gradients are for atoms at rest. Vzz is the tensor's principal value of largest size. A coupling is the size of eQVzz/h, for the isotope's tabulated quadrupole moment Q (Stone, IAEA, INDC(NDS)-0833, 2021). A site's number counts its element's sites in the structure's order.", "Spin–orbit coupling is left out, which can move the gradients at and beside Ce. In our tests it moved some heavy elements' by next to nothing, and Bi's in Bi₂Se₃ by over half.", "The gradients are those of the magnetic state, whose order, uneven filling of the orbitals or slight distortion can give a site a gradient or an asymmetry that the structure's symmetry forbids. Where it makes a site's atoms differ, the largest is given. An NQR line leaves out the hyperfine field of that order, which would split it.", "Our tests had no ²H.", "The remaining notes are on the crystal's structure and ground state.", "r²SCAN leaves the 4f electron of trivalent Ce at the Fermi level, which can make an insulator a metal. A partly filled 4f shell has several states in r²SCAN, and a calculation can end in one that is up to 0.1 eV per atom above the lowest.", "r²SCAN+rVV10 can choose the wrong magnetic order, or give one to a crystal that really has none."], "caution": "The crystal's structure or ground state is in some doubt; see the notes after the results.", "values": {"sites": {"Ce": {"Vzz_1e21_V_per_m2": null}, "H": {"Vzz_1e21_V_per_m2": -0.4, "asymmetry": 0.03, "isotope": "2H", "quadrupole_coupling_size_MHz": 0.028, "highest_NQR_line_MHz": 0.021}, "Br1": {"Vzz_1e21_V_per_m2": 2.39, "asymmetry": 0.07, "Vzz_axis": "along c", "isotope": "79Br", "quadrupole_coupling_size_MHz": 17.8, "highest_NQR_line_MHz": 8.92}, "Br2": {"Vzz_1e21_V_per_m2": 2.34, "asymmetry": 0.07, "Vzz_axis": "along c", "isotope": "79Br", "quadrupole_coupling_size_MHz": 17.4, "highest_NQR_line_MHz": 8.73}}}, "structure": {"cell": {"a": 4.033, "c": 20.999}, "sites": [["Ce", "3a", 0, 0, 0], ["H", "3a", 0, 0, 0.3333], ["Br", "3a", 0, 0, 0.5741], ["Br", "3a", 0, 0, 0.7592]], "relaxed_in": "r²SCAN+rVV10", "starting_structure": "a calculated one from the Open Quantum Materials Database"}, "ground_state": {"method": "r²SCAN+rVV10", "program": "dft", "energy_above_hull_meV_per_atom": 0, "magnetic_order": "antiferromagnetic", "kind_of_order_is_decided_in_this_method": false}, "notes_on_the_results": {"notes": ["In 10²¹ V/m², Vzz comes out as +9.04 (asymmetry 0.02) at Ce. That isn't given as a value, since the f shell may be partly filled, and this calculation can't be relied on for which of its orbitals are filled.", "By Löwdin's projections, Br1's p orbital along the axis of Vzz holds 1.76 electrons, and the two across it 1.78 each on average; Br2's p orbital along the axis of Vzz holds 1.76 electrons, and the two across it 1.78 each on average. These counts move charge from anions to cations, so they compare only between sites with like neighbours, and to about 0.03 electron. In our tests an imbalance of under 0.2 electron followed the gradient poorly.", "The remaining notes are on the crystal's structure and ground state.", "The magnetic order is undecided, since the states that were compared may fill their orbitals differently.", "Beside the open 4f shell of trivalent Ce, the gap in r²SCAN+rVV10 usually opens at the 4f levels, and one of this size was typically a third of HSE06's in our tests."]}, "run_times": {"this_property": ["r²SCAN+rVV10 single point with electric field gradients (16 atoms, 128 k-points, spin-polarised): 3.0 min on 16 vCPUs (AMD EPYC).", "r²SCAN+rVV10 single point (16 atoms, 128 k-points, spin-polarised): 3.3 min on 16 vCPUs (AMD EPYC).", "Together these used 1.7 vCPU-hours."]}}